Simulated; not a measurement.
{"formula": "SrLa5F17", "space_group": "Cm", "property": "refractive index and optical absorption", "method": {"name": "r²SCAN by independent particles, moved to HSE06's gap, without excitons, local fields, phonons or spin–orbit coupling", "program": "dft", "known_error": "In our tests on 54 crystals with direct gaps over 1.2 eV, it missed the refractive index measured below the gap by 3% on average, while Abbe numbers were about a quarter too high, and absorption near the edge was often only half the measured."}, "notes": ["r²SCAN misplaces the f levels of La, so the transitions from or to them are unreliable.", "The onsets rest on HSE06's gap, which is too narrow in such halides, and leave out excitons, which lower a real edge and so take back part of that error. In our tests on five, that gap lay from 1.5 eV under the measured edge of absorption to 0.3 above it.", "The remaining notes are on the crystal's structure and ground state.", "The gap of a halide in r²SCAN is typically 25 to 35% too narrow, by our tests."], "caution": "Some of these results are doubtful; see the notes after them.", "values": {"refractive_index_at_long_wavelengths": 1.58, "electronic_permittivity": 2.49, "refractive_index_at_589_nm": 1.59, "birefringence_at_long_wavelengths": 0.008, "birefringence_at_589_nm": 0.008, "abbe_number": 93, "onset_of_direct_absorption_at_1_per_μm_eV": 9.01, "onset_above_band_gap_eV": 0.13, "onset_of_direct_absorption_at_10_per_μm_eV": 9.21, "direct_absorption_at_589_nm_per_μm": 0, "efficiency_of_an_ideal_solar_cell_0.5_μm_thick_by_direct_absorption_percent": 0.0}, "structure": {"cell": {"a": 7.11, "b": 12.585, "c": 7.345, "beta": 90.36}, "sites": [["Sr", "2a", -0.0013, 0, -0.0011], ["La", "2a", 0.3422, 0, 0.4693], ["La", "4b", 0.006, 0.3367, 0.9632], ["La", "4b", 0.3191, 0.3262, 0.4651], ["F", "2a", 0.0234, 0, 0.3502], ["F", "2a", 0.2686, 0, 0.783], ["F", "2a", 0.3804, 0, 0.1366], ["F", "2a", 0.6597, 0, 0.8869], ["F", "2a", 0.6791, 0, 0.4496], ["F", "4b", 0.0099, 0.3497, 0.6342], ["F", "4b", 0.1547, 0.163, 0.5162], ["F", "4b", 0.1725, 0.1732, 0.0171], ["F", "4b", 0.2997, 0.3619, 0.147], ["F", "4b", 0.3541, 0.3225, 0.7928], ["F", "4b", 0.4763, 0.1832, 0.3004]], "relaxed_in": "r²SCAN", "starting_structure": "a calculated one from the Alexandria database"}, "ground_state": {"method": "r²SCAN", "program": "dft", "energy_above_hull_meV_per_atom": 28, "magnetic_order": "none"}, "notes_on_the_results": {"notes": ["Every transition is moved up by 1.90 eV, which makes the least direct gap 8.88 eV, as in HSE06. That is also its band gap.", "The transition across r²SCAN's least direct gap, at Γ, is weak: its Kane energy 2|p|²/m is 0.04 eV, as a mean over polarisations. The first transition at that point whose mean Kane energy is 1 eV or more lies 2.05 eV higher.", "The polarisations' onsets lie close together: their spread, from where one reaches 1 per μm to where all do, is 0.04 eV.", "Up to 16 eV, the mean ε₂, smoothed by 0.1 eV, has peaks of 1.4 at 9.6 eV and 4.4 at 12.6 eV.", "Spin–orbit coupling, which is left out, narrows the band gap by 0.08 eV, and may move the onsets by as much."]}, "run_times": {"this_property": ["HSE06 single point with band energies (23 atoms, 3×3×3 k-mesh, bands at 7 k-points): 41 s on 16 vCPUs (AMD EPYC).", "r²SCAN single point with independent-particle optics (23 atoms, 60 k-points, 30-point k-mesh for the optics, 237 bands, k·p interpolation between the k-points): 5.0 min on 4 vCPUs (AMD EPYC).", "r²SCAN single point with independent-particle optics (23 atoms, 60 k-points, 1 k-point for the optics, 117 empty bands): 91 s on 4 vCPUs (AMD EPYC).", "Together these used 37 vCPU-minutes."]}}